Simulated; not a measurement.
{"formula": "GaNpSn2Br8", "space_group": "P2/m", "property": "magnetic ordering temperature, exchange couplings and magnons", "method": {"name": "r²SCAN+U (U = 1 eV on Np) fit to collinear orders' energies, with a classical Monte Carlo", "program": "The DFT code and UppASD 6.0.2", "known_error": "Our tests had too few crystals with such spins to give its error."}, "notes": ["These values belong to the calculated collinear order, which may well not be the real one, and another order would have others.", "The couplings are from the energies of collinear orders, with the relaxed crystal held. 12 runs were made, in cells of up to 24 atoms. The k-meshes have 12 points.", "The Curie–Weiss temperature is much rougher than an ordering temperature, and can have the wrong sign where couplings compete.", "With the same couplings, quantum spins S would have mean-field and Curie–Weiss temperatures (S + 1)/S times as large as these classical ones.", "With a U the couplings and magnons may still be too strong. Classical spins order too low, which can hide that in the temperature.", "The remaining notes are on the crystal's structure and ground state.", "The ground state's moments on neptunium are the spins alone, without the orbital moments that spin–orbit coupling brings. The real moments on neptunium, and their order, may be quite different, or they may vanish.", "With spin–orbit coupling a gap in r²SCAN+U is usually too narrow, so it needn't be nearer the real one than the gap without.", "r²SCAN+U can choose the wrong magnetic order, or give one to a crystal that really has none."], "caution": "Some of these results are doubtful; see the notes after them.", "structure": {"cell": {"a": 6.874, "b": 8.858, "c": 7.114, "beta": 91.03}, "sites": [["Ga", "1a", 0, 0, 0], ["Np", "1b", 0, 0.5, 0], ["Sn", "2l", 0.5, 0.2421, 0.5], ["Br", "2m", 0.2688, 0, 0.6466], ["Br", "2n", 0.2404, 0.5, 0.6671], ["Br", "4o", 0.2484, 0.2616, 0.1522]], "relaxed_in": "r²SCAN+U (U = 1 eV on Np)", "starting_structure": "a calculated one from the Alexandria database"}, "values": {"curie_temperature_K": null}, "ground_state": {"method": "r²SCAN+U", "program": "dft", "energy_above_hull_meV_per_atom": 71, "magnetic_order": "ferromagnetic", "kind_of_order_is_decided_in_this_method": false}, "notes_on_the_results": {"notes": ["The fit is too poor for any of the figures below to be given as a value. Such a misfit comes from couplings of more than two spins, from orbitals that are filled differently in different orders, or from longer couplings than could be fitted.", "They are fitted to E = −Σ J e·e over pairs of unit vectors, so a positive J favours parallel spins. There are 3 couplings, out to 8.9 Å, which take in those of longer bonds. Of the couplings, 2 are too small to tell from none, and taken as none. The fit misses the energies by 0.08 meV per spin, where those energies span 0.23 meV per spin. The spins are Np 4.0 μB, by the orders' net moments. Spin–orbit coupling is left out, and the functional describes the f moments of Np badly, so what follows may be far from the truth.", "The chief couplings in meV, each with the first atom's number of such neighbours: Np–Np +0.05 (2 at 6.87 Å).", "All of one atom's couplings add up to: Np +0.11 meV.", "In the model this order is stable against every small turn, so no spiral, canting or other order lies lower.", "In a classical Monte Carlo (UppASD) it orders at 0.01 K, against 0.41 K in mean field. Its couplings of over a twentieth of the strongest join the spins only into chains. The Monte Carlo's figure then rests on what little holds the order together, and on the shape of the sample that was simulated, so it isn't given as a value. Whether and where the real crystal orders would also depend on quantum fluctuations and on the anisotropy, which is left out. The Curie–Weiss temperature is +0.41 K for these classical spins.", "Magnons, by UppASD's linear spin-wave theory without anisotropy: their band is 0.11 meV wide, and some spins twist almost freely, at least in one direction, so no stiffness is given for the long waves.", "The remaining notes are on the crystal's structure and ground state.", "The magnetic order is undecided, since the lowest states are too close to rank with confidence.", "The gap depends on the order: in r²SCAN+U and on the same k-points, another state, with opposed spins and no net moment, has a gap that is 0.10 eV wider."]}, "run_times": {"this_property": ["r²SCAN+U single point, 12 runs (24 atoms, 12 k-points, spin-polarised): 44 s to 4.0 min each on 16 vCPUs (Intel Xeon), summing to 21 min.", "UppASD, classical Heisenberg Monte Carlo temperature scan with the model's ground state and spin waves (1 spin and 1 coupling per cell, supercells of some thousands of spins): 24 s on 16 vCPUs (AMD EPYC).", "Together these used 5.8 vCPU-hours."]}}